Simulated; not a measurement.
{"formula": "RbBr", "space_group": "Fm-3m", "property": "the elastic constants, and the bulk, shear and Young's moduli", "method": {"name": "small strains, starting from the crystal as relaxed in RPBE", "program": "our DFT code", "run_in": "RPBE", "as_run": ["Our DFT code strained the relaxed crystal, in RPBE."], "in_general": "The cell is strained slightly along each independent direction, its atoms are relaxed, and the elastic constants are read from the stresses, in the ground state's own method and magnetic order. The moduli are Hill's means for a dense polycrystal at 0 K. They say how a perfect crystal gives at first, and nothing of when it yields or breaks. Our DFT code, VASP or ABINIT gives the forces and stresses, and our own scripts fit the constants to them. Outside our DFT code they also relax the atoms, and they correct VASP's stress for its cutoff."}, "notes": ["Our DFT code strained the relaxed crystal, in RPBE."], "values": {"bulk_modulus_in_GPa": 9, "shear_modulus_in_GPa": 5, "Young's_modulus_in_GPa": 13}, "structure": {"cell": {"a": 7.254}, "sites": [["Rb", "4a", 0, 0, 0], ["Br", "4b", 0.5, 0.5, 0.5]], "relaxed_in": "RPBE", "starting_structure": "a measured one from the Crystallography Open Database"}, "notes_on_the_results": {"notes": ["Elastic constants in GPa (atoms relaxed under strains of about 1%): C₁₁ = 19.0, C₁₂ = 4.2, C₄₄ = 4.2.", "A polycrystal, by Hill's mean: bulk modulus 9.1 GPa, shear modulus 5.3 GPa, Young's modulus 13.3 GPa, Poisson's ratio 0.26."]}, "run_times": {"this_calculation": ["Our DFT code, RPBE relaxation in a fixed cell for the elastic constants, 2 runs (2 atoms, 6×6×6 k-mesh, 1 step): 2 s each on 4 vCPUs (Intel Xeon)."]}}